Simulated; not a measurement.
{"formula": "ScGa6Al2", "space_group": "P2_1/c", "property": "optical response and colour of a metal", "method": {"name": "r²SCAN", "program": "dft", "known_error": "In our tests on 21 metals, its reflectance near 633 nm missed the measured one by 4 percentage points in the median, but by 19 to 28 in copper, TiN and AuAl₂, and in an earlier test by 38 in VN."}, "notes": ["The spectrum is that of independent particles, without local fields or spin–orbit coupling. The free electrons' damping isn't calculated, but taken as 0.1 eV. The transitions between bands are smeared by 0.1 eV, and their lifetimes, which would smooth peaks and dips, are left out.", "A reflectance is a flat surface's at normal incidence, and the colour is that of its mirror reflection in daylight. They and ε are means over polarisations. The film is free-standing and has that mean ε, and the sunlight is AM1.5G. The sphere is far smaller than the wavelength, and a value for a range is a mean over photon energy.", "The lowest plasmon is taken as the first energy at which ε₁ rises through zero with an ε₂ under 2, or under 5 if that zero is sharp. The strongest peak of energy loss can lie far higher. Over 8 eV ε₁ often grazes zero, so the plasmon can be many eV wide, and another zero could have counted. Its energy hasn't been tested against measurement."], "structure": {"cell": {"a": 4.122, "b": 9.865, "c": 8.227, "beta": 107.19}, "sites": [["Sc", "2a", 0, 0, 0], ["Ga", "4e", 0.008, 0.2179, 0.515], ["Ga", "4e", 0.2196, 0.007, 0.3701], ["Ga", "4e", 0.3912, 0.1455, 0.8298], ["Al", "4e", 0.3769, 0.6468, 0.3076]], "relaxed_in": "r²SCAN", "starting_structure": "a calculated one from the Alexandria database"}, "values": {"unscreened_plasma_energy_of_free_electrons_eV": 5.01, "least_unscreened_plasma_energy_over_polarisations_eV": 4.35, "polarisation_of_plasmon_and_onset": "in the direction in which the crystal conducts best", "lowest_plasmon_eV": 14.33, "interband_onset_eV": null, "reflectance_percent": {"450 nm": 71, "550 nm": 73, "633 nm": 75, "650 nm": 75}, "permittivity_at_633_nm": {"ε1": -22, "ε2": 33}, "interband_ε2": {"0.5 eV": 167, "0.75 eV": 117, "1 eV": 79, "1.25 eV": 64, "1.5 eV": 52, "2 eV": 32, "3 eV": 18, "5 eV": 5.0}, "plasmonic_quality_−ε1/ε2_at_633_nm": 0.67, "colour_CIELAB": {"L*": 88, "a*": 1, "b*": 1, "C*": 2}, "sunlight_absorbed_by_an_opaque_piece_percent": 24, "daylight_through_a_10_nm_film_percent": 12, "width_of_hyperbolic_range_eV": 0.0, "absorption_of_a_small_sphere_in_water_um2_per_um3": {"400 to 700 nm": 8.1, "700 to 1350 nm": 2.1}, "mean_interband_ε2_from_800_to_2500_nm": 90}, "ground_state": {"method": "r²SCAN", "program": "dft", "energy_above_hull_meV_per_atom": 100, "magnetic_order": "none"}, "notes_on_the_results": {"notes": ["The free electrons' plasma energy is 5.01 eV (5.4 at 41° from a, 5.2 along b and 4.4 at 24° from c). The plasmon is given for light polarised in the direction in which the crystal conducts best. With the transitions between bands, the lowest plasmon lies at 14.33 eV, where that polarisation's ε₁ rises through zero and ε₂, with the free electrons' part, is 0.10.", "For light polarised in the direction in which the crystal conducts best, the ε₂ of the transitions between bands is already over 1 at 0.3 eV, the lowest energy that is looked at, so no onset is given. A clear window, in which it stays under 1 just above the plasmon, is looked for only where the plasmon lies under 5 eV.", "At 633 nm, depending on the polarisation, the reflectance runs from 72 to 77%, a contrast of 5 points.", "The absorption of a small sphere of it in water has no strong, clear peak between 0.5 and 5 eV, but rises to 48 μm² per μm³ by 5 eV. The sphere's plasmon needs ε₁ near −3.5 and a small ε₂."]}, "run_times": {"this_property": ["r²SCAN single point with independent-particle optics (18 atoms, 216 k-points, 108-point k-mesh for the optics, 202 bands, k·p interpolation between the k-points): 2.9 min on 16 vCPUs (Intel Xeon)."]}}